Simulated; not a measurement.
{"property": "core-level binding energies and their shifts (XPS)", "surface": "hydroxylated α-Al₂O₃(0001), with 15.3 bridging OH per nm²", "species": "What this step leaves on the surface.", "step": "Later ligand exchange, on hydroxylated α-Al₂O₃(0001), with 15.3 bridging OH per nm²: first ZrCl₄ binds at O–H and loses Cl as HCl; and in this step the grafted group loses Cl as HCl to another O–H", "equation": "O–H* + O–ZrCl₃* → (O)₂ZrCl₂* + HCl", "notation": "A star marks what is bound to the surface. The atoms before a grafted atom count the surface's hydrogens that its ligands have taken, and it may be bonded to more.", "molecules": ["ZrCl₄, zirconium tetrachloride", "HCl, hydrogen chloride"], "structure_from": "r²SCAN+rVV10 in our DFT code relaxed it, after a search with a learned potential. Nothing here shows that the step occurs, and the product may have lower forms.", "series": ["Core levels after a step on several surfaces: first ZrCl₄ binds at X–H and loses Cl as HCl; and in this step the grafted group loses Cl as HCl to another X–H, changing the surface", "Core levels after a step on hydroxylated α-Al₂O₃(0001), with 15.3 bridging OH per nm²: first MCl₄ binds at O–H and loses Cl as HCl; and in this step the grafted group loses Cl as HCl to another O–H, changing the central atom M", "Core levels after a step on hydroxylated α-Al₂O₃(0001), with 15.3 bridging OH per nm²: first ZrL₄ binds at O–H and loses L as HL; and in this step the grafted group loses L as HL to another O–H, changing the ligand L", "Core levels after a step on hydroxylated α-Al₂O₃(0001), with 15.3 bridging OH per nm²: ZrCl₄ loses one Cl after another, the first as it arrives from the gas, changing the number of ligands already lost"], "slab": "The slab was cut from the bulk crystal, with 4 Al–O₃–Al layers, of which the lowest is held. Each outer Al was replaced by three H. Its back is bare and relaxed. Here its cell has 49 Al, 84 O, 19 H, Zr and 2 Cl in all, on 1.37 nm², which makes 0.73 of the added species per nm².", "definition": "A binding energy is the energy that takes one electron out of that atom's core shell, with the other electrons relaxed and the nuclei held, as in the main line of an X-ray photoelectron spectrum (XPS). It counts from the clean face's vacuum level, with the substrate's own lines held where they are on the clean face, as spectra are aligned in practice. A measured spectrum counts from the sample's Fermi level, and so lies several eV lower, so it's the distances between the lines here, the substrate's included, that compare with one. A shift is this line less the other, so that a positive one is a higher binding energy. Its initial-state part is the change in the depth of the shell's Kohn–Sham level without a hole, and its final-state part is the rest, which is negative where the hole is better screened. Satellites, multiplets and vibrations are left out.", "method": "Plane-wave PAW DFT in VASP 6.6.1, in r²SCAN, HSE06 and PBEsol, all on that one structure, with a cutoff of 450 eV, real-space projectors, Gaussian smearing of 0.05 eV, the Γ point, and the Coulomb kernel cut off across the vacuum. The PAW files are Al_GW, O, H, Zr_sv and Cl_GW. Each energy is the difference of two self-consistent total energies, with and without the hole (ΔSCF). The hole is spherical and has no spin, and the rest of the core is frozen. The runs have no spin. The electron leaves the slab. Our own classical correction turns the thin slab, with a hole in every cell, into a thick solid with one hole. It treats the hole as a charge in a layered dielectric (after Komsa and Pasquarello, Phys. Rev. Lett. 110, 095505, 2013), whose permittivity is the slab's own answer to a field in r²SCAN. With a hole the bands' fillings are held, with few or no empty bands, so VASP's warnings of too few bands and of their order are expected. The energy is minimised until a step gains under 3 meV, or for at most 16 steps (twice, if those still gain over 30), in PBEsol from the ground state's orbitals, and then in each other functional from the last one's. That aims at the state which grows out of the ground state, though where the hole pulls an empty level down, electrons can drift into it. Charges are Bader's, from critic2, and count the hole's own. They're only a rough guide to a shift, since a hole makes its atom's basin swell, and the border between two atoms of one element moves easily. So a species' gain of Bader electrons overstates what the hole draws from the slab, most of all where its atom is bonded to the surface. A bond here is a distance within about 0.4 Å of the sum of two covalent radii.", "scale": "The calculation gives only differences, so each functional is made to match one measured line of each element, which no shift depends on: Zr 3d5/2 at 178.8 eV from the Fermi level in zirconium (as given by the X-Ray Data Booklet), with HSE06 made to match r²SCAN on ZrCl4 gas instead; Cl 2p3/2 at 207.39 eV in HCl gas (as given by Beach, 1985); O 1s at 539.9 eV in H2O gas (as given by Ozaki et al., 2016); Al 2p3/2 at 72.7 eV from the Fermi level in aluminium (as given by Preobrajenski et al., 2021), with HSE06 made to match r²SCAN on AlCl3 gas instead. ", "known_errors": "Our lab check was on OH, water and small molecules on oxides, half of them on TiO₂. r²SCAN missed 14 measured shifts between two lines of one element in one sample by 0.30 eV on average, or 11% of their mean size (HSE06 by 0.31 eV and PBEsol by 0.29 eV), and by 1.1 at most, and had the right sign in 14 of the 14 of 0.2 eV or more. It missed 4 distances between lines of unlike elements by 0.34 eV on average, or 0.16% (HSE06 by 0.26 eV and PBEsol by 0.53 eV), and by 0.5 at most. That met our own marks. It had no case like this one, with such a species on this sort of substrate, so these values' errors may be larger. A transition metal's own line in a compound is less sure: r²SCAN missed 6 measured shifts of Ti, Cr, Fe and Co between gases by 0.45 eV on average, or 18% (HSE06 by 0.30 eV). The scale of Zr and Al is set in a metallic crystal, and carries over to other materials less well. On such scales r²SCAN's binding energies of gases were off from measurements by -0.1 to +0.1 eV for Sn, -1.2 to -0.3 eV for Ti, -1.1 to -0.3 eV for Cr, +0.3 to +0.4 eV for Fe and +0.2 to +0.9 eV for Co (at most 0.3%), and no other element was tested. A distance between such a line and another element's has that error too, and shifts between like compounds should be surer. On the molecules by which we chose the PAW files, r²SCAN's shifts differed on average from those of all-electron PySCF, whose whole core relaxes, by 0.05 eV for Zr (2%; 4 molecules; 0.05 eV in the final-state part alone), 0.09 eV for Cl (3%; 7 molecules; 0.03 eV in the final-state part alone), 0.03 eV for O (2%; 8 molecules; 0.05 eV in the final-state part alone) and 0.15 eV for Al (6%; 6 molecules; 0.09 eV in the final-state part alone). In tests on a few insulators and semiconductors, a line moved by 0.03 eV on average and 0.16 at most with the holes twice as far apart, at the same coverage (21 holes, in PBEsol); by 0.03 eV on average and 0.10 at most with a thicker slab (9 holes, in PBEsol); by 0.01 eV on average and 0.08 at most with a finer k-mesh (15 holes, in PBEsol); by 0.03 eV on average and 0.13 at most with a cutoff of 600 eV and exact projectors (9 holes, in r²SCAN). Between our thin slabs of one compound, the distance of the substrate's own lines from each other varies by up to about 0.4 eV (0.7 in SrTiO₃). No shift of a surface species from a free molecule was checked against measurements, and such a one also has the error of the face's vacuum level. The lines are for this coverage, and include the field of the species in the other cells. In three PBEsol tests outside metals, a quarter of the coverage moved a line by 0.14 to 0.37 eV, or 14 to 27% of the species' change to the vacuum level. A line also depends on its structure: bonds 0.02 Å shorter moved one molecule's Hf 4f by 0.22 eV.", "doubts_on_the_structure": ["Each line's atom is described by its bonds in the structure that was used."], "substrate": {"about": "Its own lines are of a hole on one atom near the clean slab's middle, which is only 4 Å under its outermost atoms, moved by their initial-state shifts to the mean of that element's atoms there.", "binding_energy_eV": {"Al 2p3/2": {"r²SCAN": 77.52, "HSE06": 77.42, "PBEsol": 77.28}, "O 1s": {"r²SCAN": 534.24, "HSE06": 534.16, "PBEsol": 534.34}}, "standard_deviation_of_those_atoms'_levels_in_r²SCAN_eV": {"Al": 0.13, "O": 0.04}, "electronic_permittivity_in_the_slab's_middle_in_r²SCAN": 3.1, "change_of_the_vacuum_level_from_the_clean_face's_in_r²SCAN_eV": 1.33}, "lines": [{"line": "Zr 3d5/2", "atom": "Zr1", "which_is": "Zr in Cl2Zr, bonded to 2 Cl, and to 3 O of the surface", "atoms_like_it_with_itself": 1, "bond_lengths_ang": {"Cl": [2.48, 2.5], "surface O": [1.91, 1.93, 2.23]}, "height_over_the_clean_face's_outermost_heavy_atom_ang": 1.1, "binding_energy_eV": {"r²SCAN": 185.93, "HSE06": 185.95, "PBEsol": 185.55}, "shifts": [{"from": "free ZrCl4's Zr bonded to 4 Cl", "eV": {"r²SCAN": -3.42, "HSE06": -3.4, "PBEsol": -3.41}, "initial-state_part_in_r²SCAN_eV": -2.66, "final-state_part_in_r²SCAN_eV": -0.76}], "in_r²SCAN": {"bader_charge_without_and_with_the_hole_e": [2.54, 2.55], "species'_gain_of_bader_electrons_with_the_hole": 0.62, "correction_for_the_hole's_images_already_included_eV": 2.33}}, {"line": "Cl 2p3/2", "atom": "Cl2", "which_is": "Cl in Cl2Zr, bonded to Zr", "atoms_like_it_with_itself": 2, "bond_lengths_ang": {"Zr": [2.5]}, "height_over_the_clean_face's_outermost_heavy_atom_ang": 2.9, "binding_energy_eV": {"r²SCAN": 202.58, "HSE06": 202.6, "PBEsol": 202.61}, "shifts": [{"from": "free ZrCl4's Cl bonded to Zr", "eV": {"r²SCAN": -3.42, "HSE06": -3.43, "PBEsol": -3.39}, "initial-state_part_in_r²SCAN_eV": -2.69, "final-state_part_in_r²SCAN_eV": -0.73}], "in_r²SCAN": {"bader_charge_without_and_with_the_hole_e": [-0.72, 0.05], "species'_gain_of_bader_electrons_with_the_hole": 0.24, "range_of_the_like_atoms'_initial-state_shifts_from_this_one_eV": [0.0, 0.23], "correction_for_the_hole's_images_already_included_eV": 2.51}}, {"line": "O 1s", "atom": "O3", "which_is": "surface O bonded to H and 2 Al, and to Zr of the species", "atoms_like_it_with_itself": 1, "bond_lengths_ang": {"H": [0.97], "Al": [1.87, 2.07], "species Zr": [2.23]}, "height_over_the_clean_face's_outermost_heavy_atom_ang": 0.0, "binding_energy_eV": {"r²SCAN": 536.35, "HSE06": 536.32, "PBEsol": 536.31}, "shifts": [{"from": "the substrate's own line", "eV": {"r²SCAN": 2.11, "HSE06": 2.17, "PBEsol": 1.97}, "initial-state_part_in_r²SCAN_eV": 1.66, "final-state_part_in_r²SCAN_eV": 0.45}], "in_r²SCAN": {"bader_charge_without_and_with_the_hole_e": [-1.48, -0.92], "correction_for_the_hole's_images_already_included_eV": 2.25}}, {"line": "O 1s", "atom": "O4", "which_is": "surface O bonded to 2 Al, and to Zr of the species", "atoms_like_it_with_itself": 2, "bond_lengths_ang": {"Al": [1.83, 1.91], "species Zr": [1.93]}, "height_over_the_clean_face's_outermost_heavy_atom_ang": 0.0, "binding_energy_eV": {"r²SCAN": 534.22, "HSE06": 534.16, "PBEsol": 534.34}, "shifts": [{"from": "the substrate's own line", "eV": {"r²SCAN": -0.02, "HSE06": 0.0, "PBEsol": 0.0}, "initial-state_part_in_r²SCAN_eV": 0.2, "final-state_part_in_r²SCAN_eV": -0.22}], "in_r²SCAN": {"bader_charge_without_and_with_the_hole_e": [-1.43, -0.85], "range_of_the_like_atoms'_initial-state_shifts_from_this_one_eV": [0.0, 0.34], "correction_for_the_hole's_images_already_included_eV": 2.25}}], "agreement_of_the_functionals": {"shifts_whose_sign_they_agree_on": 3, "shifts_whose_sign_they_disagree_on": 0, "other_shifts_within_0.1_eV_of_zero_in_one_or_more": 1, "their_mean_span": "0.07 eV, or 3% of the shifts' mean size"}, "clean_face's_top_atoms'_binding_energies_in_r²SCAN_eV": ["O bonded to H and 2 Al, 0.0 Å deep: 535.89", "O bonded to 4 Al, 2.2 Å deep: 534.48"], "structure": {"about": "In Å, with z along the outward normal. The atoms with lines are numbered, and the rest of the species and the slab's nearest atoms follow.", "cell_ang": [[12.576, 0.0, 0.0], [-6.288, 10.891, 0.0], [0.0, 0.0, 20.0]], "atoms": ["Zr1 0.00 0.00 0.00", "Cl2 1.29 -1.26 1.73", "O3 1.85 -0.63 -1.07", "O4 0.01 1.55 -1.15", "Cl -1.63 0.79 1.69", "H 2.36 -1.05 -0.35", "Al -1.51 1.99 -2.07", "Al 2.98 0.49 -2.06", "Al 1.17 2.53 -2.29", "O -1.04 -1.18 -1.09", "Al 2.08 -2.19 -2.41", "H -2.67 0.80 -0.25", "H 1.13 -2.95 -0.26", "O 2.56 1.96 -1.13", "O -0.41 2.94 -3.29", "O 3.45 -2.67 -1.16", "O 0.94 3.99 -1.15", "O 3.24 -1.00 -3.28", "O 0.92 -3.10 -1.19", "O -1.26 0.53 -3.30", "O 1.58 0.91 -3.27", "O 4.49 -0.03 -1.19", "O -1.90 3.50 -1.14", "O -2.65 0.87 -1.21", "H 0.02 4.30 -1.06", "H 4.22 -2.08 -1.13", "O 0.50 -1.71 -3.27", "H -2.16 3.29 -0.24", "H 4.64 0.22 -0.28"]}, "run_times": ["the ground state of a slab in VASP, in PBEsol and then r²SCAN and then HSE06, with its answer to a field (155 atoms): 4,290 s on 16 vCPUs (Intel Xeon).", "a core hole of a slab in VASP, in PBEsol and then r²SCAN and then HSE06, 4 runs (155 atoms): 650 to 1,209 s each on 16 vCPUs (AMD EPYC, Intel Xeon)."]}